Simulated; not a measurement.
{"formula": "La5CuIn4", "space_group": "P4/mmm", "property": "magnetic moments under pressure", "method": {"name": "r²SCAN, from cells of slightly less and more volume with the shape and atoms relaxed, at 0 K", "program": "dft", "known_error": "In our tests of r²SCAN on three strongly magnetic metals, the net moment's fall with pressure was within 12% of the measured one in two of them, but three times too small in YFe₂, and in 29 crystals whose d ln m/d ln V was 1 or more, another meta-GGA found no magnetic order in half, and typically differed by a factor of two in the rest."}, "caution": "Some of these results are doubtful; see the notes after them.", "structure": {"cell": {"a": 3.722, "c": 21.295}, "sites": [["La", "1a", 0, 0, 0], ["La", "2g", 0, 0, 0.2086], ["La", "2g", 0, 0, 0.4169], ["Cu", "1d", 0.5, 0.5, 0.5], ["In", "2h", 0.5, 0.5, 0.1047], ["In", "2h", 0.5, 0.5, 0.3139]], "relaxed_in": "r²SCAN", "starting_structure": "a calculated one from the Alexandria database"}, "values": {"log_moment_slope_with_log_volume": null, "hydrostatic_bulk_modulus_GPa": 49.1}, "ground_state": {"method": "r²SCAN", "program": "dft", "energy_above_hull_meV_per_atom": 38, "magnetic_order": "ferrimagnetic", "kind_of_order_is_decided_in_this_method": false}, "notes_on_the_results": {"notes": ["With 2% less and more volume (steps of 0.02 in ln V), and the shape and atoms relaxed, in the same magnetic order, the pressure changes by +1.01 and −0.95 GPa, which is a bulk modulus of 49.1 GPa. Each 1% of volume changes a by 0.42% and c by 0.16%.", "The integral of the spin density's size, which is 0.10 μB per atom, changes by −11.84% when squeezed and by +6.11% when stretched. Those make no single slope, as where the spin state changes. The squeezed side alone gives a d ln m/d ln V of 5.92 and the stretched side 3.05, and neither counts as a result.", "The remaining notes are on the crystal's structure and ground state.", "The magnetic order is undecided, since the lowest states are too close to rank with confidence. DFT often gives a metal weak moments that the real one lacks, so this one's may not be real."]}, "run_times": {"this_property": ["r²SCAN relaxation in a fixed cell, 5 runs (10 atoms, 507 k-points, spin-polarised): from 26 s (1 step) to 2.4 min (3 steps) on 16 vCPUs, summing to 4.9 min."]}}